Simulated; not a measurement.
{"formula": "Mg3MnO4", "space_group": "I4/mmm", "property": "dielectric response", "method": {"name": "r²SCAN+U (U = 1.7 eV on Mn) finite displacements for the vibrations and the Born charges, by forces and Berry phases, and HSE06 perturbation theory for the electronic permittivity, at 0 K, in its magnetic order and averaged over that order's domains", "program": "dft", "known_error": "In our tests of this method on magnetic insulators in which HSE06 gave a value, most of them with a U, the electronic permittivity was typically 5% from the measured one (12 crystals, whose mean errors reached 10%), and the static one typically 7% (15, many measured at room temperature, whose mean errors reached 21%)."}, "notes": ["The indices and the reflectance, at normal incidence, hold well below the gap and above the vibrations, and the polarisability is by Clausius and Mossotti's relation. A single permittivity is a mean over directions, and the single index and the reflectance follow from the mean electronic permittivity. The principal indices are listed lowest first, and the birefringence is their spread.", "Tensors have x along a and y in the plane of a and b, and a Born tensor is that of the atom at its site's listed position, with a row for each direction of the field. An element's sites are numbered in the structure's order.", "The listed frequencies are harmonic, at Γ and transverse, with each degenerate set given once. Stability away from Γ wasn't calculated.", "The remaining notes are on the crystal's structure and ground state.", "In our tests on oxides of divalent Mn or Ni, the gap in r²SCAN with a U was mostly too narrow, by up to 1.8 eV.", "r²SCAN+U can choose the wrong magnetic order, or give one to a crystal that really has none."], "caution": "Some of these results are doubtful; see the notes after them.", "structure": {"cell": {"a": 4.278, "c": 8.567}, "sites": [["Mg", "2a", 0, 0, 0], ["Mg", "4d", 0, 0.5, 0.25], ["Mn", "2b", 0, 0, 0.5], ["O", "4c", 0, 0.5, 0], ["O", "4e", 0, 0, 0.2408]], "relaxed_in": "r²SCAN+U (U = 1.7 eV on Mn)", "starting_structure": "a calculated one from the Materials Project"}, "values": {"static_permittivity": 12.4, "electronic_permittivity": 3.4, "ionic_permittivity": 9.02, "refractive_index": 1.84, "principal_refractive_indices": [1.826, 1.853, 1.853], "birefringence": 0.027, "reflectance_below_the_gap": 0.088, "electronic_polarisability_Å3_per_formula_unit": 8.32, "static_permittivity_tensor": [[12.4, 0, 0], [0, 12.4, 0], [0, 0, 12.5]], "electronic_permittivity_tensor": [[3.43, 0, 0], [0, 3.43, 0], [0, 0, 3.33]], "born_charges_e": [{"site": "Mg1", "mean": 2.02, "tensor": [[2.03, 0, 0], [0, 2.03, 0], [0, 0, 2.02]]}, {"site": "Mg2", "mean": 2.03, "tensor": [[2.02, 0, 0], [0, 2.02, 0], [0, 0, 2.06]]}, {"site": "Mn", "mean": 2.29, "tensor": [[2.33, 0, 0], [0, 2.33, 0], [0, 0, 2.2]]}, {"site": "O1", "mean": -2.13, "tensor": [[-2.55, 0, 0], [0, -1.93, 0], [0, 0, -1.92]]}, {"site": "O2", "mean": -2.05, "tensor": [[-1.96, 0, 0], [0, -1.96, 0], [0, 0, -2.24]]}], "infrared_active_frequencies_cm-1": [225, 230, 314, 345, 358, 407, 418, 487, 520], "permittivity_that_each_adds": [0.26, 0.9, 0.47, 4.85, 1.71, 0.06, 0.34, 0.32, 0.1], "other_optical_frequencies_cm-1": [315, 349, 384, 456, 457], "highest_polar_longitudinal_frequency_cm-1": 683}, "ground_state": {"method": "r²SCAN+U", "program": "dft", "energy_above_hull_meV_per_atom": 24, "magnetic_order": "antiferromagnetic"}, "notes_on_the_results": {"notes": ["Those differ slightly, which adds to the error of any difference between the runs, and can by itself fail a check.", "Perturbation theory here doesn't take r²SCAN with spin, so the electronic permittivity is HSE06's, on the same structure. The field's k-mesh was a little too coarse. So HSE06's response is corrected by half of the change that PBEsol+U shows from that mesh to a converged one, since HSE06's electronic permittivity changed by about that share in our tests. Uncorrected, the mean electronic permittivity is 3.37.", "Of the 9.02 that the ions add to the mean permittivity, 4.85 comes from the vibration at 345 cm⁻¹ (kinetic energy 51% O and 49% Mg), 1.71 from that at 358 cm⁻¹ (61% Mg and 37% O) and 0.90 from that at 230 cm⁻¹ (68% Mn, 20% O and 12% Mg). The lowest vibration that adds 0.1 or more is at 225 cm⁻¹ (54% Mn, 28% Mg and 18% O), and adds 0.26. The polar vibrations' mean frequency, weighted by what each adds and taken over inverse squares, is 325 cm⁻¹.", "The lowest optical vibration's kinetic energy is 54% Mn, 28% Mg and 18% O, and the highest one's 98% O.", "The structure's symmetry forbids piezoelectricity.", "For comparison, the crystal was relaxed again and calculated wholly in PBEsol, with a U of 3.9 eV on Mn. Its volume there is 0.3% larger. Its gap on the k-mesh is then 2.51 eV. That gives a mean electronic permittivity of 3.75 and a static one of 13.1, with the lowest vibration at 217 cm⁻¹. That relaxation, and any run in PBEsol with phonons or Berry phases, count in this record's times, but not in its values."]}, "run_times": {"this_property": ["r²SCAN+U finite-difference Γ-point phonons with their ground state (16 atoms, 60 k-points, spin-polarised): 59 s on 16 vCPUs (AMD EPYC).", "r²SCAN+U single point with Berry-phase polarisation, 8 runs (16 atoms, 100 k-points, spin-polarised): 14 to 32 s each on 4 vCPUs (AMD EPYC), summing to 3.7 min.", "r²SCAN+U single point with Berry-phase polarisation, 4 runs (16 atoms, 100 k-points, spin-polarised): 8 to 13 s each on 16 vCPUs (AMD EPYC), summing to 45 s.", "HSE06 single point (16 atoms, 16 k-points, spin-polarised): 19 s on 16 vCPUs (AMD EPYC).", "HSE06 DFPT permittivity and Born charges with their ground state (16 atoms, 16 k-points, spin-polarised): 6.5 min on 16 vCPUs (AMD EPYC).", "PBEsol+U single point, 3 runs (16 atoms, spin-polarised): from 6 s to 14 s (both of those: 216 k-points) on 4 vCPUs, summing to 28 s.", "PBEsol+U single point with band energies (16 atoms, 216 k-points, bands at 77 k-points, spin-polarised): 10 s on 16 vCPUs (AMD EPYC).", "PBEsol+U single point with band energies, 3 runs (16 atoms, 216 k-points, spin-polarised): from 12 s (bands at 14 k-points) to 37 s (bands at 77 k-points) on 4 vCPUs, summing to 64 s.", "PBEsol+U DFPT permittivity and Born charges with their ground state (16 atoms, 16 k-points, spin-polarised): 57 s on 4 vCPUs (AMD EPYC).", "PBEsol+U DFPT permittivity and Born charges with their ground state (16 atoms, 5×5×5 k-mesh, further k-points of its own for the field's response, spin-polarised): 23 s on 16 vCPUs (AMD EPYC).", "PBEsol+U relaxation (16 atoms, 60 k-points, spin-polarised, 4 steps): 6 s on 4 vCPUs (Intel Xeon 6975P-C).", "PBEsol+U DFPT Γ-point phonons, permittivity and Born charges with their ground state (16 atoms, 5×5×5 k-mesh, further k-points of its own for the field's response, spin-polarised): 69 s on 16 vCPUs (AMD EPYC).", "Together these used 3.1 vCPU-hours."]}}